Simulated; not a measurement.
{"formula": "Ti2SiAs3", "space_group": "P-4m2", "property": "Bader charges", "method": {"name": "r²SCAN, with Bader's analysis of the density", "program": "our DFT code", "known_error": "In our tests on over 100 crystals, our DFT code's and VASP's mean charges of an element differed by 0.01 e in the median, and by about 0.3 e at most, in perchlorates, where our DFT code's match a calculation with all the electrons."}, "notes": ["Sites are numbered by element in the order of the structure's list, and are given only where an element's atoms differ by 0.05 e or more.", "A Bader charge is not an oxidation state: in a salt it's usually smaller, and in an alloy it also counts how the atoms share the space.", "Our own script averages the atoms' charges, and gives any maximum of the density on a bond between two like atoms of a non-metal or metalloid to those atoms.", "Electrons between the atoms, as in an electride, count as an atom's unless the density has a maximum there."], "values": {"mean_charges_e": {"Ti": 1.42, "Si": -0.06, "As": -0.93}, "charges_of_unlike_sites_e": {"As1": -1.0, "As2": -0.89}, "mean_basin_volumes_Å3": {"Ti": 10.0, "Si": 15.1, "As": 20.6}}, "structure": {"cell": {"a": 3.519, "c": 7.82}, "sites": [["Ti", "2g", 0, 0.5, 0.2609], ["Si", "1a", 0, 0, 0], ["As", "1b", 0.5, 0.5, 0], ["As", "2g", 0, 0.5, 0.6124]], "relaxed_in": "r²SCAN", "starting_structure": "a calculated one, made by putting other elements into a structure from the Materials Project or the Crystallography Open Database and relaxing it with the learned potential PET-OMat"}, "ground_state": {"method": "r²SCAN", "program": "our DFT code", "energy_above_hull_meV_per_atom": 77, "magnetic_order": "none"}, "run_times": {"this_property": ["Our DFT code, r²SCAN single point with Bader charges (6 atoms, 968 k-points): 11 s on 4 vCPUs (AMD EPYC 9R45)."]}}